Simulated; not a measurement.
{"formula": "CrThSe3", "space_group": "Pnma", "property": "Bader charges", "method": {"name": "r²SCAN, with Bader's analysis of the density", "program": "our DFT code", "known_error": "In our tests on over 100 crystals, our DFT code's and VASP's mean charges of an element differed by 0.01 e in the median, and by about 0.3 e at most, in perchlorates, where our DFT code's match a calculation with all the electrons."}, "notes": ["A Bader charge is not an oxidation state: in a salt it's usually smaller, and in an alloy it also counts how the atoms share the space.", "Our own script averages the atoms' charges, and gives any maximum of the density on a bond between two like atoms of a non-metal or metalloid to those atoms.", "The values leave out spin–orbit coupling.", "The remaining notes are on the crystal's structure and ground state.", "r²SCAN can choose the wrong magnetic order, or give one to a crystal that really has none.", "r²SCAN puts the magnetic metals Cr, Fe and Co too low in energy beside many of their compounds, so this crystal's energy above the hull may be too high."], "caution": "The crystal's structure or ground state is in some doubt; see the notes after the results.", "values": {"mean_charges_e": {"Cr": 1.09, "Th": 2.25, "Se": -1.12}, "mean_basin_volumes_Å3": {"Cr": 12.2, "Th": 21.4, "Se": 28.5}}, "structure": {"cell": {"a": 7.791, "b": 9.353, "c": 6.545}, "sites": [["Cr", "4a", 0, 0, 0], ["Th", "4c", 0.1213, 0.25, 0.448], ["Se", "4c", 0.4587, 0.25, 0.6428], ["Se", "8d", 0.1677, 0.5579, 0.6714]], "relaxed_in": "r²SCAN", "starting_structure": "a calculated one from the Materials Project"}, "ground_state": {"method": "r²SCAN", "program": "our DFT code", "energy_above_hull_meV_per_atom": 3, "magnetic_order": "ferromagnetic"}, "notes_on_the_results": {"notes": ["The remaining notes are on the crystal's structure and ground state.", "Learned potentials relaxed some other structures of this formula and put them higher, and DFT didn't calculate them, so one may still be lower.", "Without a U, the gap in r²SCAN of a compound with moments on an open d shell can be several times too narrow."]}, "run_times": {"this_property": ["Our DFT code, r²SCAN single point with Bader charges (20 atoms, 128 k-points, spin-polarised): 75 s on 16 vCPUs (AMD EPYC)."]}}